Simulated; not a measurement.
{"formula": "CaMgMnF6", "space_group": "P-31c", "property": "magnetocrystalline anisotropy and orbital moments", "method": {"name": "r²SCAN with spin–orbit coupling, in the projected form, by second variation, without the spins' canting", "program": "dft", "known_error": "On insulators with first-row d³ or high-spin d⁵ ions in our tests, it missed the measured anisotropy by up to 0.35 meV per magnetic atom. On eight of those in the DFT code, second variation missed by up to 0.13 meV, which was half of that crystal's measured value, and gave the wrong sign for one with a tiny anisotropy. r²SCAN has no unique form for spins that can tilt. On 60 random magnets with small cells, in the DFT code but with older PAW data and coarser k-meshes, the spin–orbit part in its multicollinear form, which we trust less, differed from the projected form's by a median of 21%, and had the other sign for 6."}, "notes": ["These values belong to the calculated collinear order, which may well not be the real one, and another order would have others.", "In the calculated order, spins are opposed in all of the Mn–Mn pairs at 4.44 Å and in none at 5.47 Å. The real crystal's pattern can be another.", "Spin–orbit coupling is added to the collinear state by second variation. In r²SCAN the spin moments within atomic spheres are Mn ±4.31 μB. This calculation leaves out the U, so its moments and gap differ from the ground state's. Without spin–orbit coupling, and on a rough k-mesh, the gap is about 4.2 eV.", "The anisotropy is for 0 K, and includes the dipolar energy.", "The remaining notes are on the crystal's structure and ground state.", "In our tests on five chlorides and bromides, the gap in r²SCAN with a U was up to 1.5 eV too narrow. We have tested no fluoride, whose gap may be several eV too narrow.", "r²SCAN+U can choose the wrong magnetic order, or give one to a crystal that really has none."], "caution": "Some of these results are doubtful; see the notes after them.", "structure": {"cell": {"a": 5.465, "c": 8.875}, "sites": [["Ca", "2c", "1/3", "2/3", 0.25], ["Mg", "2d", "2/3", "1/3", 0.25], ["Mn", "2b", 0, 0, 0], ["F", "12i", 0.0364, 0.3509, 0.6285]], "relaxed_in": "r²SCAN+U (U = 1.7 eV on Mn)", "starting_structure": "a calculated one from the Alexandria database"}, "values": {"anisotropy_constant_MJ_per_m3": -0.12, "anisotropy_energy_meV_per_magnetic_atom": -0.087, "easy_plane_at_right_angles_to": "c", "direction_is_clear_of_the_known_error": false}, "ground_state": {"method": "r²SCAN+U", "program": "dft", "energy_above_hull_meV_per_atom": 75, "magnetic_order": "antiferromagnetic", "kind_of_order_is_decided_in_this_method": false}, "notes_on_the_results": {"notes": ["The spins come out lying in the plane at right angles to c. Along c they cost 0.087 meV per magnetic atom more, so K = −0.121 MJ/m³. In our tests on insulators semilocal functionals have missed by as much as this K, so which direction is easiest is in some doubt.", "In meV per magnetic atom, the energy along [1 −1 0] less that along c is made of −0.006 from spin–orbit coupling in second variation and −0.081 from the dipolar fields between the atoms (without a sample's shape). Half the change in each element's spin–orbit energy is Ca +0.000, Mg +0.000, Mn −0.008, F +0.002. That splits what two elements cause together equally between them, and would add up to the first part if second order were exact.", "Orbital moments projected on orthogonalised (Löwdin) atomic orbitals are all under 0.002 μB.", "The dipolar part is summed over the spin density of the run without spin–orbit coupling. It leaves out each atom's field on itself, taking an atom to be all the points that lie nearest to it. With touching spheres as the atoms, it would be −0.075 meV per magnetic atom, in place of −0.081.", "In its projected form, r²SCAN sees the spin density only along the direction that is being tested, so a tilt of the spins away from that direction has no exchange field. Symmetry lets the spins cant when they lie along some of these directions. The projected form leaves out the energy of that canting, which can exceed the whole anisotropy, and reverse its sign. Second variation in the multicollinear form, which includes canting but can also give an ion a false anisotropy, above all one of spin ½, would make the whole energy along [1 −1 0] less that along c −0.091 meV per magnetic atom, in place of −0.087.", "The finest k-mesh has 384 points, with a smearing of 0.05 eV. The directions are compared by their free energies at that smearing. The PAW data and the cutoff, of 627 eV, are the defaults of the DFT code.", "The remaining notes are on the crystal's structure and ground state.", "The magnetic order is undecided, since the lowest states are too close to rank with confidence.", "The gap depends on the order: in r²SCAN+U and on the same k-points, another state, with a net moment of 5.0 μB per formula unit, has a gap that is 0.34 eV narrower."]}, "run_times": {"this_property": ["r²SCAN single point (18 atoms, 48 k-points, spin-polarised): 15 s on 4 vCPUs (Intel Xeon).", "NumPy and SciPy, dipolar sum over the spin density: 18 s on 4 vCPUs (Intel Xeon).", "r²SCAN single point with force-theorem magnetic anisotropy, continued from the converged state, 2 runs (18 atoms, 48 k-points, 384-point k-mesh for the non-self-consistent bands, spin-polarised): 1.9 to 2.6 min each on 4 vCPUs (Intel Xeon).", "Together these used 20 vCPU-minutes."]}}